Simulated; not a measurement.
{"formula": "C14H15BrN2O", "space_group": "P2_1", "property": "relaxed structure and formation energy", "method": {"name": "r²SCAN+rVV10", "program": "dft", "known_error": "On molecular and organic crystals with hydrogen in our tests, none with a Hubbard U, it put 14 formation energies 0.1 eV per atom below their measured enthalpies, and made volumes 5% too small, on average. Its competing phases and elements may have used any of our builds. Put on one zero, their energies agreed within 0.13 meV per atom in nine of ten, but about one magnetic run in fifty ended in another state."}, "notes": ["The hull is built from a list of measured and predicted phases of these elements, in the same method. Most of those were relaxed by a learned potential and then loosely by DFT, which in a few left the potential's cell as it was.", "The formation energy leaves out zero-point energy, which matters with so much hydrogen.", "The cohesive energy is relative to free atoms, and not to free molecules.", "An organic compound can lie far above the hull and still keep, since its bonds change only over high barriers.", "The groups are judged by their atoms' distances, and leave out bonds to metals.", "A label such as C1 counts that element's sites, in the structure's order.", "The formation energy is relative to graphite, H₂ molecules, O₂ molecules, N₂ molecules and solid Br₂.", "Our list of phases has no other structure of this formula, so none was compared.", "In a crystal of molecules, the gap in r²SCAN+rVV10 was typically 35 to 45% narrower than by G₀W₀ in our tests."], "structure": {"cell": {"a": 9.146, "b": 5.888, "c": 12.115, "beta": 98.83}, "sites": [["C", "2a", 0.0377, 0, 0.1794], ["C", "2a", 0.0544, 0.2575, 0.6601], ["C", "2a", 0.0744, 0.3435, 0.7835], ["C", "2a", 0.0737, 0.2115, 0.2291], ["C", "2a", 0.0879, 0.8023, 0.4184], ["C", "2a", 0.1096, 0.9338, 0.0908], ["C", "2a", 0.1763, 0.3532, 0.1906], ["C", "2a", 0.2146, 0.0717, 0.0525], ["C", "2a", 0.2243, 0.4454, 0.7586], ["C", "2a", 0.2453, 0.2816, 0.1023], ["C", "2a", 0.2583, 0.6823, 0.7847], ["C", "2a", 0.295, 0.2985, 0.5819], ["C", "2a", 0.4241, 0.4563, 0.5884], ["C", "2a", 0.448, 0.9196, 0.3456], ["H", "2a", 0.0219, 0.2683, 0.299], ["H", "2a", 0.0849, 0.0789, 0.6563], ["H", "2a", 0.0831, 0.7712, 0.0503], ["H", "2a", 0.095, 0.2036, 0.8425], ["H", "2a", 0.1067, 0.6401, 0.5633], ["H", "2a", 0.1282, 0.9735, 0.4056], ["H", "2a", 0.1733, 0.6824, 0.4003], ["H", "2a", 0.2022, 0.5177, 0.2287], ["H", "2a", 0.2448, 0.2662, 0.4954], ["H", "2a", 0.2695, 0.016, 0.984], ["H", "2a", 0.3171, 0.3388, 0.7958], ["H", "2a", 0.3292, 0.135, 0.6215], ["H", "2a", 0.3578, 0.0406, 0.3385], ["H", "2a", 0.4075, 0.6126, 0.5401], ["H", "2a", 0.4304, 0.7668, 0.2949], ["O", "2a", 0.0632, 0.7845, 0.5303], ["N", "2a", 0.1798, 0.4043, 0.6373], ["N", "2a", 0.2794, 0.8737, 0.8005], ["Br", "2a", 0.3824, 0.4786, 0.0475]], "relaxed_in": "r²SCAN+rVV10", "before_relaxation": {"source": "a measured one from the Crystallography Open Database", "space_group": "P2_1", "cell": {"a": 9.352, "b": 6.007, "c": 12.278, "beta": 98.84}, "sites": [["C", "2a", 0.0391, 0, 0.1802], ["C", "2a", 0.0533, 0.2612, 0.6609], ["C", "2a", 0.0718, 0.3459, 0.784], ["C", "2a", 0.0752, 0.2078, 0.2294], ["C", "2a", 0.0866, 0.8054, 0.4165], ["C", "2a", 0.1104, 0.9355, 0.0926], ["C", "2a", 0.177, 0.3465, 0.1921], ["C", "2a", 0.2139, 0.0684, 0.0555], ["C", "2a", 0.2197, 0.4456, 0.7607], ["C", "2a", 0.2455, 0.2761, 0.1051], ["C", "2a", 0.2528, 0.6815, 0.7879], ["C", "2a", 0.29, 0.3026, 0.585], ["C", "2a", 0.417, 0.4571, 0.5903], ["C", "2a", 0.4565, 0.9209, 0.3484], ["H", "2a", 0.0292, 0.2547, 0.2894], ["H", "2a", 0.081, 0.1007, 0.6583], ["H", "2a", 0.0869, 0.7963, 0.0577], ["H", "2a", 0.0897, 0.2172, 0.8359], ["H", "2a", 0.099, 0.6725, 0.5539], ["H", "2a", 0.1226, 0.9563, 0.4028], ["H", "2a", 0.1609, 0.6961, 0.4027], ["H", "2a", 0.1994, 0.4873, 0.2257], ["H", "2a", 0.2509, 0.2696, 0.5072], ["H", "2a", 0.2626, 0.0195, 0.9974], ["H", "2a", 0.3025, 0.3472, 0.7912], ["H", "2a", 0.321, 0.1607, 0.6224], ["H", "2a", 0.38, 0.025, 0.3485], ["H", "2a", 0.4056, 0.5887, 0.547], ["H", "2a", 0.4417, 0.7907, 0.3042], ["O", "2a", 0.0625, 0.7886, 0.5282], ["N", "2a", 0.1764, 0.4082, 0.6397], ["N", "2a", 0.2745, 0.8678, 0.8053], ["Br", "2a", 0.3818, 0.4675, 0.0522]]}}, "values": {"formation_energy_eV_per_atom": -0.018, "energy_above_hull_meV_per_atom": 293, "cohesive_energy_eV_per_atom": 4.77, "band_gap_eV": 4.01, "gap_is_direct": false, "least_direct_gap_eV": 4.03, "density_g_per_cm3": 1.58, "volume_Å3_per_atom": 9.77, "magnetic_order": "none", "covalent_groups_of_non_metals_per_formula_unit": {"C14H15BrN2O": 1}, "dimensions_of_bonding": 0, "is_polar": true, "nearest_neighbours_Å": {"H–O": 1.0, "C–H": 1.08, "C–N": 1.15, "C–C": 1.33, "C–Br": 1.9}, "neighbours": {"C1": "3 C (2 at 1.40 and 1 at 1.50 Å)", "C2 and C9": "1 H at 1.09 to 1.10 Å, 1 N at 1.48 to 1.50 Å and 2 C at 1.45 to 1.57 Å", "C3": "1 H at 1.09 Å and 3 C (1 at 1.50, 1 at 1.56 and 1 at 1.57 Å)", "C4, C6, C7 and C8": "1 H at 1.08 to 1.09 Å and 2 C at 1.39 to 1.40 Å (C–C–C 119 to 122°)", "C5": "2 H at 1.09 and 1.10 Å (107° apart), 1 O at 1.41 Å and 1 C at 1.51 Å (O–C–C 110°)", "C10": "2 C at 1.39 Å (121° apart) and 1 Br at 1.90 Å", "C11": "1 N at 1.15 Å and 1 C at 1.45 Å (N–C–C 176°)", "C12": "2 H at 1.09 and 1.10 Å (108° apart), 1 N at 1.47 Å and 1 C at 1.50 Å (N–C–C 109°)", "C13": "1 H at 1.09 Å and 2 C at 1.33 and 1.50 Å (C–C–C 123°)", "C14": "2 H at 1.08 and 1.09 Å (117° apart) and 1 C at 1.33 Å", "H1, H2, H3, H4, H6, H7, H8, H9, H10, H11, H12, H13, H14 and H15": "1 C at 1.08 to 1.10 Å", "H5": "1 O at 1.00 Å, facing 1 N at 1.73 Å (O–H···N 173°)", "O": "1 H at 1.00 Å and 1 C at 1.41 Å", "N1": "3 C (1 at 1.47, 1 at 1.48 and 1 at 1.50 Å)", "N2": "1 C at 1.15 Å", "Br": "1 C at 1.90 Å"}, "lowest_mixture_of_other_formulas": [{"formula": "C", "share_of_atoms": 0.379}, {"formula": "CH4", "space_group": "I-43m", "share_of_atoms": 0.227, "formation_energy_eV_per_atom": -0.258, "structure_is_from": "the Materials Project"}, {"formula": "NH3·H2O", "space_group": "Pbca", "share_of_atoms": 0.212, "formation_energy_eV_per_atom": -0.675}, {"formula": "NH4Br", "space_group": "P-43m", "share_of_atoms": 0.182, "formation_energy_eV_per_atom": -0.6, "structure_is_from": "the Materials Project"}], "energy_above_that_mixture_meV_per_atom": 293}, "measured": ["Measured at 100 K: a = 9.352 Å, b = 6.007 Å, c = 12.278 Å and β = 98.84° (Journal of Organic Chemistry, 2012; COD 4027413). The relaxed volume is 5.4% smaller. In the measured cell, the relaxed fractional coordinates put every atom but H within 0.09 Å of its measured place, and every H within 0.25 Å. A measured place of H is often rough, above all where it was found with X-rays, which hardly see H and put it too near the atom that it is bonded to."], "notes_on_the_results": {"notes": ["DFT reaches this structure both by itself and after a learned potential has taken the relaxation's first steps. No distortion of lower symmetry was looked for, except any that an order of spins or orbitals brings, so the crystal may be unstable against one.", "Its volume ends 5% smaller than in the measured structure from which it began. The calculation leaves out thermal and zero-point expansion.", "The strongest bonds, judged by their lengths, form separate C₁₄H₁₅ON₂Br groups, and the shortest contact between those is H–N at 1.73 Å. Between atoms other than H it is O–N at 2.72 Å.", "No moments survive from a start with parallel spins.", "The band gap is indirect, from a point near k = (0.5, 0.37, −0.5) to the zone-boundary point k = (0, 0.5, 0). The least direct gap lies at a point near k = (0.48, 0.42, −0.48). Here k is in the reciprocal axes of the conventional cell."]}, "run_times": {"relaxation_and_ground_state": ["The learned potential PET-MAD, first guess at the structure, which DFT may not use (66 atoms): 91 s on 4 vCPUs (AMD EPYC).", "r²SCAN+rVV10 single point, 2 runs (66 atoms, 18 k-points, spin-polarised): 23 to 30 s each on 16 vCPUs (Intel Xeon).", "r²SCAN+rVV10 relaxation, 3 runs (66 atoms): from 35 s (60 k-points, 2 steps) to 58 s (12 k-points, 13 steps) on 16 vCPUs (Intel Xeon), summing to 2.4 min.", "r²SCAN+rVV10 single point with band energies, 3 runs (66 atoms, 18 k-points): from 23 s (bands at 21 k-points) to 49 s (bands at 44 k-points) on 16 vCPUs (Intel Xeon), summing to 1.8 min.", "Together these used 87 vCPU-minutes."]}}